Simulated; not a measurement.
{"formula": "HfTe3", "space_group": "P2_1/m", "property": "band gap", "method": {"name": "HSE06, without phonons or spin–orbit coupling, but for the values that name the coupling", "program": "dft", "known_error": "In our tests HSE06 closed several narrow gaps, of up to 0.3 eV, and an optical one of 0.75 eV. A zero can also be false where the real crystal has a lower symmetry."}, "notes": ["The calculation keeps the crystal's symmetry, so it could miss a gap that needs orbitals or charges to order, or atoms to pair."], "values": {"band_gap_eV": 0.0, "band_gap_with_spin_orbit_eV": 0.0}, "structure": {"cell": {"a": 5.891, "b": 3.918, "c": 10.19, "beta": 98.04}, "sites": [["Hf", "2e", 0.2102, 0.25, 0.3334], ["Te", "2e", 0.0718, 0.25, 0.8291], ["Te", "2e", 0.5926, 0.25, 0.8346], ["Te", "2e", 0.7367, 0.25, 0.4487]], "relaxed_in": "r²SCAN+rVV10", "starting_structure": "a calculated one from the Materials Project"}, "ground_state": {"method": "r²SCAN+rVV10", "program": "dft", "energy_above_hull_meV_per_atom": 13, "band_gap_eV": 0.0, "band_gap_with_spin_orbit_eV": 0.0, "magnetic_order": "none"}, "notes_on_the_results": {"notes": ["When HSE06 is made self-consistent with spin–orbit coupling, there is still no gap."]}, "run_times": {"this_property": ["HSE06 single point with band energies (8 atoms, 72 k-points, bands at 6 k-points): 2.3 min on 16 vCPUs (AMD EPYC).", "r²SCAN+SOC single point with band energies (8 atoms, 126 k-points, with a search for the band edges): 11 min on 16 vCPUs (AMD EPYC).", "HSE06+SOC single point with band energies (8 atoms, 72 k-points, bands at 3 k-points): 17 min on 32 vCPUs (Intel Xeon).", "r²SCAN single point (8 atoms, 40 k-points): 17 s on 4 vCPUs (Intel Xeon).", "r²SCAN single point (8 atoms, 392 k-points): 11 s on 16 vCPUs (AMD EPYC).", "r²SCAN single point with band energies (8 atoms, 192 k-points, bands at 295 k-points): 21 s on 16 vCPUs (AMD EPYC).", "Together these used 13 vCPU-hours."]}}